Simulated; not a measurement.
{"formula": "Y2Pt2Au", "space_group": "P4/mbm", "property": "Bader charges", "method": {"name": "r²SCAN, with Bader's analysis of the density", "program": "our DFT code", "known_error": "In our tests on over 100 crystals, our DFT code's and VASP's mean charges of an element differed by 0.01 e in the median, and by about 0.3 e at most, in perchlorates, where our DFT code's match a calculation with all the electrons."}, "notes": ["A Bader charge is not an oxidation state: in a salt it's usually smaller, and in an alloy it also counts how the atoms share the space.", "Our own script averages the atoms' charges, and gives any maximum of the density on a bond between two like atoms of a non-metal or metalloid to those atoms.", "Electrons between the atoms, as in an electride, count as an atom's unless the density has a maximum there.", "The values leave out spin–orbit coupling."], "values": {"mean_charges_e": {"Y": 1.82, "Pt": -1.44, "Au": -0.76}, "mean_basin_volumes_Å3": {"Y": 14.3, "Pt": 25.4, "Au": 26.6}}, "structure": {"cell": {"a": 7.601, "c": 3.672}, "sites": [["Y", "4g", 0.1702, 0.6702, 0], ["Pt", "4h", 0.3686, 0.8686, 0.5], ["Au", "2b", 0, 0, 0.5]], "relaxed_in": "r²SCAN", "starting_structure": "a calculated one from the Alexandria database"}, "ground_state": {"method": "r²SCAN", "program": "our DFT code", "energy_above_hull_meV_per_atom": 17, "magnetic_order": "none"}, "run_times": {"this_property": ["Our DFT code, r²SCAN single point with Bader charges (10 atoms, 400 k-points): 36 s on 4 vCPUs (Intel Xeon)."]}}